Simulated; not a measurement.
{"layers_of": "CN", "formula": "CN", "series": "Only the coverage changes.", "face": "ScSi(010)", "about": "Part of a network of reactions for the thermal atomic layer deposition of ScSi on itself. The slab was cut from the crystal at rev-vdW-DF2's lattice (a = 3.975, b = 9.870, c = 3.658 Å), and is 7.6 Å thick, with its lowest 50% of atoms held and Sc and Si outermost. In rev-vdW-DF2 it had the lowest surface energy of 26 endings of 9 low-index faces that aren't polar, each in its smallest cell, at chemical potentials midway between those of the film's equilibria with its two neighbouring solids. In rev-vdW-DF2's tests of this slab with Cl, CO and an adatom, a finer k-mesh than the energies' moved an energy of adsorption by up to 0.01 eV (0.6%), a wider cell (where the site was the same) by 0.007 eV (0.3%), and more held layers by 0.02 eV (1.1%), where the percentages are of those energies' mean size. Its low work function can bring the program's warning of density in the vacuum, but 7.5 Å more vacuum moved the energies of HN(CH₃)₂, CH₃ and Br by at most 0.001 eV (0.1% of their binding).", "method": "Plane-wave PAW DFT in our DFT code. rev-vdW-DF2 made the structures and vibrations, from starts that learned potentials proposed, and r²SCAN+rVV10, optB88-vdW and RPBE are single points on those structures. optB88-vdW is close kin to rev-vdW-DF2, so their agreement shows little. RPBE has no dispersion, so it binds large fragments too weakly, to the slab and to each other. A star marks what is adsorbed. Energies are electronic, with no zero-point energy unless they say so. PET-MAD ran with D3 dispersion. The slab is Sc32Si32, with its lowest 32 atoms held, in a cell of 1.16 nm² by 25 Å, with a dipole correction. Its k-mesh is 2×2 shifted for structures and 3×3 for energies, which are extrapolated from a Gaussian smearing of 0.2 eV. Each energy had a search for lower electronic states. rev-vdW-DF2's also tested for a magnet, and the other methods have spin only where it found one. Each layer is the lowest that was found with every copy whole and touching the slab, and with no atom of the slab over about 1.8 Å from its site. It has to repeat with the cell, so an order that doesn't fit is missed. Copies may not come within bonding distance, of about 1.25 single bonds, except by metal, Si or B atoms, or as bare P. Nothing here tests a layer against breaking up, or against a compound of the film.", "known_errors": ["Against 9 binding energies of H, O and small molecules on Ru, Rh and Ir, derived from measurements, the mean absolute error was 0.33 eV (29% of the mean size) in rev-vdW-DF2, 0.49 (43%) in r²SCAN+rVV10, 0.33 (29%) in optB88-vdW and 0.29 (25%) in RPBE. In rev-vdW-DF2, all of them were too strong. RPBE's error is mostly that of NH₃ and two alkanes, which it binds too weakly or not at all. In rev-vdW-DF2, 7 differences between them of over 0.2 eV (0.61 on average) were 25% off, and 100% had the right sign. So rev-vdW-DF2 missed our pass mark (0.2 eV and 25%, with differences under 50% off and 85% right in sign). Trends between faces are barely tested. No measured case had a halogen, a precursor or a large ligand, or was on Mo or a compound.", "Against the 7 densest layers seen in vacuum on Ru and Rh, the mean absolute error was 0.10 of a layer (17% of the mean size) in rev-vdW-DF2, 0.14 (23%) in r²SCAN+rVV10, 0.10 (17%) in optB88-vdW and 0.08 (14%) in RPBE. Ours end where one more molecule binds by under 30 kT, partly at assumed temperatures, and Cl's and Br's were 56% and 31% too dense in rev-vdW-DF2, though slow sticking may limit the measured ones. Against 2 measured falls of binding with coverage on Ru, the mean absolute error was 0.18 eV (41% of the mean size) in rev-vdW-DF2, 0.15 (34%) in r²SCAN+rVV10, 0.18 (40%) in optB88-vdW and 0.07 (16%) in RPBE. So rev-vdW-DF2 met our pass mark (20% in the layers, and 0.2 eV and 50% in the falls). No measured case was of a large ligand, or on Mo or a compound.", "For 42 random fragments and faces, a search twice as long from another seed differed by 0.010 eV a copy on average over 216 counts (4% of their mean change with coverage), and 0.24 at worst, where no atom of the slab had moved by over 0.8 Å. Where one had, it was 0.037 eV a copy on average over 69 counts (11% of their mean change with coverage), and 0.23 at worst.", "In 54 random cases with no spin in the narrower cells, VASP's r²SCAN+rVV10 gave the changes in a copy's mean energy with coverage within 0.011 eV of this program's on average (2.4% of their mean size), and 0.05 eV at worst."], "search": "At each count the learned potential PET-MAD began 64 to 96 relaxations, of ordered and random arrangements and of changes to the lowest. Another learned potential also ranked the lowest, with short anneals. DFT relaxed up to 4 of each count, and a lower one may exist.", "reaction": "CH4(g) + NH3(g) → CN* + 3.5 H2(g)", "how_to_read": "A further copy's energy is the mean for those added since the row before. Structures have z from the clean slab's highest atom. Only the last listed copy vibrates, with everything else still, and it needn't be a typical one.", "clean_face_in_rev-vdW-DF2": {"sides_Å": [[10.8, 0.0], [-0.9, 10.77]], "repeats_of_its_smallest_cell": 8, "work_function_eV": 2.93, "highest_atoms_Å": "Si 6.81 7.40 -2.08; Si 1.41 7.40 -2.08; Si 4.34 4.71 -2.08; Si 7.26 2.02 -2.08; Si 9.74 4.71 -2.08; Si 1.86 2.02 -2.08; Si 3.89 10.10 -2.08; Si 9.29 10.10 -2.08; Si 5.58 6.06 -0.42; Si 0.17 6.06 -0.42; Si 3.10 3.37 -0.42; Si 6.02 0.67 -0.42; Si 8.50 3.37 -0.42; Si 0.62 0.67 -0.42; Si 2.65 8.75 -0.42; Si 8.05 8.75 -0.42; Sc 8.28 6.06 0.00; Sc 2.87 6.06 0.00; Sc 5.80 3.37 0.00; Sc 8.72 0.67 0.00; Sc 0.40 3.37 0.00; Sc 3.32 0.67 0.00; Sc 5.35 8.75 0.00; Sc -0.05 8.75 0.00"}, "layers": [{"copies": 1, "per_nm²": 0.9, "each_further_copy_eV": {"rev-vdW-DF2": 1.22, "r²SCAN+rVV10": 1.44, "optB88-vdW": 1.0, "RPBE": 1.57, "range": "0.57 eV, 44% of their mean size (0.44 eV without RPBE)", "signs": "agree"}, "in_rev-vdW-DF2": {"copies_by_their_bonds": {"C to 2 Sc; N to 1 Sc": 1}, "bonds_to_the_slab_Å": {"C–Sc": "2.36 to 2.60", "N–Sc": "2.25"}, "mean_bader_charge_e": -0.88, "work_function_eV": 3.5, "largest_move_of_a_slab_atom_Å": 0.19, "the_last_copy's_wavenumbers_cm-1": "110 211 243 262 329 1993", "structure_Å": "C 4.43 1.88 1.89; N 5.19 2.71 2.27"}}, {"copies": 4, "per_nm²": 3.4, "each_further_copy_eV": {"rev-vdW-DF2": 1.32, "r²SCAN+rVV10": 1.57, "optB88-vdW": 1.1, "RPBE": 1.74, "range": "0.64 eV, 45% of their mean size (0.47 eV without RPBE)", "signs": "agree"}, "mean_of_all_copies_eV": {"rev-vdW-DF2": 1.3, "r²SCAN+rVV10": 1.54, "optB88-vdW": 1.08, "RPBE": 1.7}, "in_rev-vdW-DF2": {"copies_by_their_bonds": {"C to 2 Sc; N to 1 Sc": 4}, "bonds_to_the_slab_Å": {"C–Sc": "2.34 to 2.58", "N–Sc": "2.20"}, "to_the_nearest_other_copy_Å": "3.99", "mean_bader_charge_e": -0.82, "work_function_eV": 5.08, "largest_move_of_a_slab_atom_Å": 0.21, "the_last_copy's_wavenumbers_cm-1": "106 223 236 283 349 2014", "structure_Å": "C 9.39 7.27 1.88; N 10.15 8.10 2.25; C 4.44 1.88 1.88; N 5.20 2.71 2.25; C 6.71 10.23 1.88; N 5.95 9.40 2.25; C 1.76 4.85 1.88; N 1.00 4.02 2.25"}}, {"copies": 5, "per_nm²": 4.3, "each_further_copy_eV": {"rev-vdW-DF2": 1.9, "r²SCAN+rVV10": 2.21, "optB88-vdW": 1.68, "RPBE": 2.37, "range": "0.69 eV, 34% of their mean size (0.53 eV without RPBE)", "signs": "agree"}, "mean_of_all_copies_eV": {"rev-vdW-DF2": 1.42, "r²SCAN+rVV10": 1.67, "optB88-vdW": 1.2, "RPBE": 1.83}, "in_rev-vdW-DF2": {"copies_by_their_bonds": {"C to 2 Sc; N to 1 Sc": 5}, "bonds_to_the_slab_Å": {"C–Sc": "2.33 to 2.59", "N–Sc": "2.18"}, "to_the_nearest_other_copy_Å": "3.42 to 4.58", "mean_bader_charge_e": -0.81, "work_function_eV": 5.52, "largest_move_of_a_slab_atom_Å": 0.33, "the_last_copy's_wavenumbers_cm-1": "102 237 257 261 398 1951", "structure_Å": "C 1.68 4.83 1.91; N 0.91 3.99 2.25; C 1.14 9.98 1.91; N 1.91 10.81 2.25; C 4.00 7.35 1.91; N 4.77 8.19 2.25; C 9.63 7.46 1.91; N 8.86 6.63 2.25; C 7.39 1.91 1.83; N 6.56 2.67 2.22"}}, {"copies": 6, "per_nm²": 5.2, "each_further_copy_eV": {"rev-vdW-DF2": 2.21, "r²SCAN+rVV10": 2.5, "optB88-vdW": 1.98, "RPBE": 2.75, "range": "0.77 eV, 33% of their mean size (0.52 eV without RPBE)", "signs": "agree"}, "mean_of_all_copies_eV": {"rev-vdW-DF2": 1.55, "r²SCAN+rVV10": 1.81, "optB88-vdW": 1.33, "RPBE": 1.98}, "in_rev-vdW-DF2": {"copies_by_their_bonds": {"C to 2 Sc; N to 1 Sc": 6}, "bonds_to_the_slab_Å": {"C–Sc": "2.28 to 2.60", "N–Sc": "2.16 to 2.24"}, "to_the_nearest_other_copy_Å": "2.98 to 3.29", "mean_bader_charge_e": -0.78, "work_function_eV": 5.97, "largest_move_of_a_slab_atom_Å": 0.48, "the_last_copy's_wavenumbers_cm-1": "99 234 243 301 375 2016", "structure_Å": "C 9.75 1.83 1.93; N 10.47 2.61 2.44; C 9.55 7.44 1.90; N 10.31 8.27 2.24; C 4.62 2.08 1.89; N 3.85 1.25 2.25; C 6.86 4.48 1.93; N 7.58 5.26 2.44; C 1.66 4.75 1.90; N 2.43 5.58 2.25; C 6.64 10.16 1.89; N 5.88 9.33 2.25"}}, {"copies": 8, "per_nm²": 6.9, "each_further_copy_eV": {"rev-vdW-DF2": 2.87, "r²SCAN+rVV10": 3.22, "optB88-vdW": 2.64, "RPBE": 3.49, "range": "0.85 eV, 28% of their mean size (0.58 eV without RPBE)", "signs": "agree"}, "mean_of_all_copies_eV": {"rev-vdW-DF2": 1.88, "r²SCAN+rVV10": 2.16, "optB88-vdW": 1.66, "RPBE": 2.36}, "in_rev-vdW-DF2": {"copies_by_their_bonds": {"C to 2 Sc; N to 1 Sc": 8}, "bonds_to_the_slab_Å": {"C–Sc": "2.27 to 2.57", "N–Sc": "2.20"}, "to_the_nearest_other_copy_Å": "2.96", "mean_bader_charge_e": -0.77, "work_function_eV": 6.42, "largest_move_of_a_slab_atom_Å": 0.42, "the_last_copy's_wavenumbers_cm-1": "83 225 276 302 363 1997", "structure_Å": "C 9.87 4.59 1.80; N 9.09 5.32 2.32; C 4.02 9.98 1.80; N 3.24 10.70 2.32; C 6.94 7.28 1.80; N 6.16 8.00 2.32; C 1.98 1.90 1.80; N 1.20 2.62 2.32; C 1.28 7.52 1.80; N 2.07 6.80 2.32; C 7.13 2.14 1.80; N 7.92 1.42 2.32; C 9.16 10.21 1.80; N 9.94 9.49 2.32; C 4.21 4.83 1.80; N 4.99 4.11 2.32"}}, {"copies": 10, "per_nm²": 8.6, "mean_of_all_copies_eV": {"rev-vdW-DF2": 2.09, "r²SCAN+rVV10": 2.39, "optB88-vdW": 1.87, "RPBE": 2.66}, "in_rev-vdW-DF2": {"copies_by_their_bonds": {"C to 2 Sc; N to 1 Sc": 7, "C to 2 Sc; N to 2 Sc": 2, "C to 3 Sc and 1 Si; N to 2 Sc and 1 Si": 1}, "bonds_to_the_slab_Å": {"C–Sc": "2.23 to 2.73", "C–Si": "1.84", "N–Sc": "2.11 to 2.51", "N–Si": "1.83"}, "to_the_nearest_other_copy_Å": "2.67 to 3.06", "mean_bader_charge_e": -0.96, "work_function_eV": 6.32, "largest_move_of_a_slab_atom_Å": 1.57, "the_last_copy_is_bonded": "C to 2 Sc; N to 2 Sc", "the_last_copy's_wavenumbers_cm-1": "211 259 288 334 380 1876", "structure_Å": "C 5.25 0.08 1.65; N 4.93 1.19 1.93; C 0.86 10.14 2.12; N 1.45 10.88 2.82; C 0.74 7.47 2.08; N 1.41 6.82 2.80; C 9.78 4.54 1.77; N 9.03 5.28 2.31; C 4.19 7.03 -0.36; N 3.39 7.60 0.60; C 7.51 2.38 1.91; N 8.44 1.80 2.34; C 8.50 9.98 1.86; N 9.15 9.21 2.47; C 6.83 7.22 1.72; N 6.04 7.90 2.28; C 4.97 4.45 2.16; N 4.32 5.21 2.79; C 2.16 2.72 1.80; N 1.70 3.76 2.17"}}, {"copies": 11, "per_nm²": 9.5, "mean_of_all_copies_eV": {"rev-vdW-DF2": 2.22, "r²SCAN+rVV10": 2.52, "optB88-vdW": 2.0, "RPBE": 2.81}, "in_rev-vdW-DF2": {"copies_by_their_bonds": {"C to 2 Sc; N to 1 Sc": 8, "C to 3 Sc and 1 Si; N to 2 Sc and 1 Si": 1, "N to 2 Sc": 1, "C to 2 Sc; N to 2 Sc": 1}, "bonds_to_the_slab_Å": {"C–Sc": "2.22 to 2.71", "C–Si": "1.83", "N–Sc": "2.11 to 2.42", "N–Si": "1.82"}, "to_the_nearest_other_copy_Å": "2.65 to 2.97", "mean_bader_charge_e": -0.91, "work_function_eV": 6.68, "largest_move_of_a_slab_atom_Å": 1.6, "the_last_copy_is_bonded": "C to 2 Sc; N to 2 Sc", "the_last_copy's_wavenumbers_cm-1": "204 263 304 333 378 1895", "structure_Å": "C 5.11 -0.42 1.66; N 4.60 0.53 2.14; C 0.68 10.21 2.15; N 1.12 11.02 2.88; C 0.86 7.57 2.10; N 1.52 6.94 2.85; C 9.83 4.76 1.81; N 9.03 5.45 2.34; C 4.14 6.98 -0.42; N 3.39 7.59 0.54; C 6.86 2.24 1.99; N 7.48 1.45 2.61; C 8.47 9.89 2.00; N 9.12 9.00 2.41; C 6.80 7.19 1.69; N 6.01 7.87 2.26; C 5.01 4.55 2.02; N 4.40 5.24 2.76; C -0.55 1.86 3.16; N -0.66 2.04 1.98; C 2.19 2.83 1.84; N 1.79 3.88 2.24"}}, {"copies": 12, "per_nm²": 10.3, "mean_of_all_copies_eV": {"rev-vdW-DF2": 2.46, "r²SCAN+rVV10": 2.77, "optB88-vdW": 2.24, "RPBE": 3.06}, "in_rev-vdW-DF2": {"copies_by_their_bonds": {"C to 2 Sc; N to 1 Sc": 8, "C to 2 Sc and 1 Si; N to 2 Sc": 4}, "bonds_to_the_slab_Å": {"C–Sc": "2.20 to 2.65", "C–Si": "2.03", "N–Sc": "2.12 to 2.31"}, "to_the_nearest_other_copy_Å": "2.54 to 2.62", "mean_bader_charge_e": -0.96, "work_function_eV": 6.7, "largest_move_of_a_slab_atom_Å": 1.11, "the_last_copy_is_bonded": "C to 2 Sc and 1 Si; N to 2 Sc", "the_last_copy's_wavenumbers_cm-1": "206 361 379 443 518 1564", "structure_Å": "C 6.80 10.42 2.46; N 5.97 9.83 3.05; C 4.77 2.34 2.46; N 3.94 1.75 3.05; C 10.10 10.24 2.39; N 9.35 10.95 2.96; C 5.14 4.85 2.39; N 4.39 5.56 2.96; C 0.30 1.64 0.93; N 1.45 2.01 1.24; C 1.84 5.03 2.46; N 1.01 4.44 3.05; C 9.72 7.73 2.46; N 8.89 7.13 3.05; C 5.25 7.03 0.93; N 6.40 7.39 1.24; C 2.33 9.72 0.93; N 3.48 10.09 1.24; C 2.22 7.55 2.40; N 1.47 8.26 2.96; C 8.07 2.16 2.40; N 7.32 2.87 2.96; C 8.18 4.33 0.93; N 9.33 4.70 1.24"}}], "denser_layers": "The search stopped once further copies bound over 3.5 eV more weakly than a lone one on PET-MAD. ", "whether_the_methods_agree_on_further_copies": {"margin_eV": 0.05, "on_each_member's_sign": {"agree": 5, "disagree": 0}, "on_each_pair's_order": {"agree": 10, "disagree": 0}}, "doubts": ["Some of these results are doubtful; see the notes after them."], "notes_on_the_results": {"doubts": ["With 10, 11, 12 in the cell, atoms of the slab move by up to 1.6 Å, which the listed structures don't show. So those energies include a lifting of atoms or a rebuilding of the face, which wasn't searched for itself. They can lie several eV a cell above the lowest, so no further copy's energy is listed between such a row and the next."]}, "run_times": ["a search for a fragment's layers with the learned potential PET-MAD (88 atoms): 3,080 s on 16 vCPUs (Intel Xeon).", "anneals by molecular dynamics, and relaxations with a learned potential, and not DFT, 8 runs (66 to 88 atoms): 83 to 118 s each on one shared H100.", "relaxations with a learned potential, and not DFT, 8 runs (66 to 88 atoms): 1 to 3 s each on one shared H100.", "rev-vdW-DF2 relaxation of a slab in our DFT code, 31 runs (64 to 88 atoms): 31 to 367 s each on 16 vCPUs (AMD EPYC, Intel Xeon).", "rev-vdW-DF2 single point on a slab in our DFT code, with a search for lower electronic states, 10 runs (64 to 88 atoms): 26 to 845 s each on 16 vCPUs (AMD EPYC, Intel Xeon).", "r²SCAN+rVV10 single point on a slab in our DFT code, with a search for lower electronic states, 9 runs (64 to 88 atoms): 99 to 312 s each on 16 vCPUs (AMD EPYC, Intel Xeon).", "optB88-vdW single point on a slab in our DFT code, with a search for lower electronic states, 9 runs (64 to 88 atoms): 34 to 130 s each on 16 vCPUs (AMD EPYC, Intel Xeon).", "RPBE single point on a slab in our DFT code, with a search for lower electronic states, 9 runs (64 to 88 atoms): 28 to 132 s each on 16 vCPUs (AMD EPYC, Intel Xeon).", "rev-vdW-DF2 force constants of an adsorbate by finite differences in our DFT code, 8 runs (66 to 88 atoms): 140 to 480 s each on 16 vCPUs (AMD EPYC, Intel Xeon)."]}